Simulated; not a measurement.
{"formula": "MoTeO6", "space_group": "R-3", "property": "point defect", "of": {"defect": "interstitial O"}, "method": {"name": "HSE06 supercell at one k-point, with the atoms held where r²SCAN left them after a search in PBEsol, and corrected for its size, with a higher spin's energy counted from its closed shell's by a second code", "program": "VASP 6.6.1, with our DFT code for the band gap and the permittivities, our DFT code for the energy of a higher spin against its closed shell, and pydefect 0.10.1 for the correction", "known_error": "This sort of defect wasn't checked systematically, but donors' levels deeper than 0.1 eV were 0.3 eV from measured ones on average, and anion vacancies' 0.5 eV. None of those checks against measurement had a state whose energy was counted from its closed shell's by a second code, as one is here."}, "notes": ["Charges from +4 to −2 were calculated, in a supercell of 64 atoms whose images lie 10.1 Å apart. There, at one mean-value k-point, away from Γ, VASP relaxed 23 defect structures with PBEsol, and then, with r²SCAN, the best at each charge that the defect held. A relaxation stops, often at its first step in the second functional, once it is predicted to gain under 4 meV more in the first or 8 meV in the second, and that gain is counted. One that runs out of steps may have up to 50 meV left. The size correction (after Kumagai and Oba) uses a static permittivity of 50 to 61 by axis.", "VASP then ran HSE06 on six of the defect's structures and on the perfect cell, with the atoms held. Those are the states that were stable in r²SCAN or might become so, and the hybrid hasn't tested any other charge. The valence-band top is the perfect cell's highest level, moved by r²SCAN's step from its k-point to the true top, and the gap of 2.9 eV is HSE06's by our DFT code. These values leave out spin–orbit coupling, which hardly changes the ground state's gap.", "In such a compound of Mo, HSE06's gap may be too wide as well as too narrow, and the levels' depths err with it.", "The remaining notes are on the crystal's structure and ground state.", "The gap in r²SCAN is typically 20 to 30% too narrow, by our tests."], "caution": "Some of these results are doubtful; see the notes after them.", "values": {"host_band_gap_eV": 2.87, "stable_charges": null, "transition_levels": [{"charges": "+4/+2", "above_valence_band_eV": null, "below_conduction_band_eV": null}, {"charges": "+2/+1", "above_valence_band_eV": 1.53, "below_conduction_band_eV": 1.34}, {"charges": "+1/0", "above_valence_band_eV": 2.2, "below_conduction_band_eV": 0.67}]}, "structure": {"cell": {"a": 5.05, "c": 13.12}, "sites": [["Mo", "3a", 0, 0, 0], ["Te", "3b", 0, 0, 0.5], ["O", "18f", -0.0002, 0.3927, 0.2506]], "relaxed_in": "r²SCAN", "starting_structure": "a calculated one from the Alexandria database"}, "ground_state": {"method": "r²SCAN", "program": "our DFT code", "energy_above_hull_meV_per_atom": 56, "magnetic_order": "none"}, "notes_on_the_results": {"notes": ["The study in r²SCAN has these doubts. At a charge of +4, but for the move of the valence-band top to HSE06's, holes are bound hardly more deeply than in the perfect crystal, if at all, and may lie on the host. So that charge isn't counted. Whether a charge more positive than +2 is stable isn't known, since that turns on an energy that this method can't give. The hybrid ran only on its structures, so a level beside a charge of +4 isn't settled here either.", "As the Fermi level rises through the gap, the defect's charge seems to go from +4 to +2, then +1, then 0. A charge between +4 and +2 may be stable too. (+2/+1) lies 1.53 eV above the valence-band top and 1.34 eV below the conduction-band bottom. (+1/0) lies 2.20 eV above the valence-band top and 0.67 eV below the conduction-band bottom. No negative state was found to be stable in the gap (though the crossing (0/−2) lies only 0.10 eV inside the conduction band).", "At a charge of 0, it has 1 O at 1.45 Å. At a charge of +1, with one unpaired electron and 72% of the atoms' spin on one O, it has 1 O at 1.33 Å. At a charge of +2, it has 2 O at 1.40 to 1.50 Å. At a charge of +4, with two unpaired electrons and 60% of the atoms' spin on two O, it has 2 O at 1.35 to 1.40 Å.", "Where a closed shell's last filled and first empty orbitals lay close in energy and were at least partly localised, our DFT code relaxed it in r²SCAN both without spin and as a triplet. For the charge of +4, where they lay 0.25 eV apart, the triplet was then relaxed in VASP too, and there it lies 0.23 eV lower than the closed shell, and so takes its place. Our DFT code then ran HSE06 on both spins, each held at its own structure in r²SCAN. The higher spin's energy is VASP's for the closed shell plus our DFT code's difference, and its atoms' spins are our DFT code's, by Hirshfeld's partition. In HSE06 the triplet at +4 is 0.72 eV lower than the closed shell, and takes its place. No state with opposed spins and no net moment was sought.", "At a charge of +3, HSE06 leaves a force of 2.2 eV/Å, net of any in the perfect cell, on an atom of a localised state that misses being stable by 0.07 eV, so that state might gain up to some tenths of an eV by relaxing.", "Each charge's spin was chosen at a k-point that splits degenerate levels, and in PBEsol unless another came close there or a triplet was run as above, so a higher one may be the true one. Only its likeliest places were calculated, so a lower one may have been missed. Only the nearest neighbours are listed, so longer bonds may be left out.", "At one or more charges, the potentials at the distant atoms, on which the correction for the supercell's size is aligned, disagree among themselves. So that correction is unusually uncertain there, and the values that it's likeliest to spoil aren't given."]}, "run_times": {"this_property": ["Our DFT code, r²SCAN single point (8 atoms, 98 k-points): 6 s on 4 vCPUs (Intel Xeon).", "Our DFT code, HSE06 single point with band energies (8 atoms, 98 k-points, bands at 3 k-points): 28 s on 16 vCPUs (Intel Xeon).", "Our DFT code, r²SCAN single point with band energies (8 atoms, 6×6×6 k-mesh, bands at 4 k-points): 7 s on 4 vCPUs (Intel Xeon).", "Our DFT code, r²SCAN DFPT Γ-point phonons, permittivity and Born charges with their ground state (8 atoms, 162 k-points, further k-points of its own for the field's response): 69 s on 16 vCPUs (Intel Xeon).", "pydefect, finite-size charge corrections, 32 runs: 2 to 4 s each on 4 vCPUs, summing to 77 s.", "Our DFT code, r²SCAN relaxation of a supercell's atoms, to compare its spins, 2 runs (65 atoms, 1 k-point): 60 s (3 steps) and 15 min (spin-polarised, 17 steps) on 4 vCPUs (Intel Xeon).", "Our DFT code, HSE06 single point of a supercell, to compare its spins, 2 runs (65 atoms, 1 k-point): 3.2 min and 8.3 min (spin-polarised) on 4 vCPUs (Intel Xeon).", "Its runs, timed or not, include those on the perfect crystal, and the semilocal search for the defect's structures."]}}